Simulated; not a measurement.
{"property": "adsorption energy beyond DFT", "adsorbate": "OH", "adsorbate_name": "hydroxyl radical", "adsorbate_formula": "HO", "surface": "Mo(110), with half a layer of O in threefold hollows (2×1)", "series": ["Adsorption of the radicals CH3, NH2, OH and F on Mo(110), with half a layer of O in threefold hollows (2×1), changing the element", "Adsorption of OH on metals with adsorbed O, changing the metal, with its usual cover of O", "Adsorption of OH on the metals, nitrides and oxides that meet in selective deposition, changing the surface"], "definition": "The energy of the slab with one adsorbate, less those of the relaxed clean slab and the free adsorbate, so that a negative one means binding. It has no zero-point, thermal or spin–orbit term.", "slab": "The slab was cut from the bulk crystal, with 4 atomic layers. The lowest 2 are held at the bulk's places. Its cell has 64 Mo and 8 O, and one adsorbate on one side, which is 0.89 per nm².", "structures": "A value beyond DFT is from single points on r²SCAN+rVV10's lattice and structures, and not at its own minimum. The structure with the adsorbate is the lowest found in which it stays whole, from poses that learned potentials proposed. Its O is bonded to 3 Mo of the surface, in a hollow with no atom of the next layer beneath it.", "methods": {"RPA": "Exact exchange and the RPA's correlation on PBEsol's orbitals, with PAW, cutoffs of 570 eV for the orbitals and 200 eV for the response, and the DFT code's own corrections for that cutoff and for the mesh. It takes the whole slab, without spin, in a cell 22 Å high, with a shifted 2×2 mesh, and the free adsorbate in a box, spin-polarised, with 1 unpaired electron. The slab has Fermi–Dirac smearing of 0.1 eV.", "the functionals": "Plane-wave PAW DFT, with a dipole correction and Gaussian smearing of 0.2 eV, extrapolated to none. r²SCAN+rVV10 relaxed the slabs at a cutoff of 570 eV with a Γ-centred 3×3 mesh. rev-vdW-DF2, vdW-DF2 and RPBE each relaxed the lowest structure and its references again, with no search of its own (so a looser form may be lower in it) and with the slab scaled to its own lattice, at 510 eV (570 for vdW-DF2). The free adsorbate is in a box, at Γ with 0.01 eV of smearing. The DFT code's cutoffs are the middle of a smooth edge, and its single points have its search for lower electronic states. The slab's runs have no spin, and that with the adsorbate was tested for a magnetic state."}, "known_errors": {"beyond DFT": "This sort of face and adsorbate is unchecked against measurements. Against 14 measured energies of H, O, I, CH₃, CO and NO on late transition metals, RPA erred by 0.12 eV (6%) on average, which met our marks; r²SCAN+rVV10 erred by 0.54 eV (27%) in the same cases. In tests of convergence alone, a finer mesh or a higher response cutoff moved the RPA by 0.01 eV (1%) on average.", "the functionals": "This sort of face wasn't checked against measurements. On others r²SCAN+rVV10 mostly bound small adsorbates too strongly, with mean errors of 23% for atoms, radicals and CO on bare metals, 31% for other molecules there and 41% on bare conducting compounds. Against the RPA on its own structures, on Cu, Ru, Mo and TiN, r²SCAN+rVV10 bound molecules more strongly by 0.42 eV on average (44%, in 38 cases), and atoms and radicals by 0.45 eV (12%, in 17). rev-vdW-DF2 did so by 21% and 13%. In 70 random cases, two searches that were at least as thorough as this one differed by over 0.05 eV in five (by up to 1.2 eV, or about 50%), and in a sixth only one of them found a minimum with the molecule whole. So a lower structure is missed in a few per cent or more. In 25 cases, 1.3 to 2 times the area moved the energy by 0.02 eV on average (1%), and 0.19 at most. On ten metallic faces two more held layers moved CO's and O's energies by 0.06 eV on average (2%), and by 0.13 at most."}, "notes": ["The pattern of O is borrowed from W(110)."], "adsorption_energy_eV": {"RPA": -3.85, "r²SCAN+rVV10": -4.28, "rev-vdW-DF2": -4.28, "vdW-DF2": -3.79, "RPBE": -3.58}, "agreement": "All the methods agree on the sign.", "structure": {"about": "In Å, from the slab's nearest atom, with z along the outward normal.", "cell_ang": [[10.891, 0.0, 0.0], [-3.63, 10.268, 0.0], [0.0, 0.0, 25.0]], "adsorbate": ["O -1.22 0.96 1.42", "H -0.98 0.93 2.36"], "nearest_atoms_of_the_slab": ["Mo 0.00 0.00 0.00", "Mo -1.02 2.68 0.01", "Mo -2.68 -0.02 0.04", "O 1.44 0.88 1.17", "O -4.09 0.94 1.15", "O 0.50 3.48 1.17", "Mo -3.61 2.56 0.00", "O -3.16 -1.67 1.17", "Mo -1.77 1.29 -2.21", "Mo 1.88 2.52 0.03", "Mo -1.75 -2.59 0.03"]}, "run_times": ["the RPA on PBEsol's orbitals, in the DFT code, 2 runs (72 to 74 atoms): 186 to 191 s each on one H200.", "the RPA on PBEsol's orbitals, for the free adsorbate, in the DFT code (2 atoms): 11 s on one H200."]}